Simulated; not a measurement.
{"formula": "TlHCl2", "space_group": "I4/mcm", "property": "Bader charges", "method": {"name": "r²SCAN+rVV10, with Bader's analysis of the density", "program": "our DFT code", "known_error": "In our tests on over 100 crystals, our DFT code's and VASP's mean charges of an element differed by 0.01 e in the median, and by about 0.3 e at most, in perchlorates, where our DFT code's match a calculation with all the electrons."}, "notes": ["A Bader charge is not an oxidation state: in a salt it's usually smaller, and in an alloy it also counts how the atoms share the space.", "Our own script averages the atoms' charges, and gives any maximum of the density on a bond between two like atoms of a non-metal or metalloid to those atoms.", "The values leave out spin–orbit coupling.", "The remaining notes are on the crystal's structure and ground state.", "Without spin–orbit coupling, the gap in r²SCAN+rVV10 of a halide of Tl or Pb is typically about 10% too narrow.", "With spin–orbit coupling a gap in r²SCAN+rVV10 is usually too narrow, so it needn't be nearer the real one than the gap without."], "structure": {"cell": {"a": 7.031, "c": 7.66}, "sites": [["Tl", "4a", 0, 0, 0.25], ["H", "4d", 0, 0.5, 0], ["Cl", "8h", 0.1563, 0.6563, 0]], "relaxed_in": "r²SCAN+rVV10", "starting_structure": "a calculated one, made by putting other elements into a structure from the Materials Project or the Crystallography Open Database and relaxing it with the learned potential PET-OMat"}, "values": {"mean_charges_e": {"Tl": 0.76, "H": 0.43, "Cl": -0.59}, "mean_basin_volumes_Å3": {"Tl": 29.5, "H": 2.8, "Cl": 31.2}}, "ground_state": {"method": "r²SCAN+rVV10", "program": "our DFT code", "energy_above_hull_meV_per_atom": 0, "magnetic_order": "none"}, "run_times": {"this_property": ["Our DFT code, r²SCAN+rVV10 single point with Bader charges (8 atoms, 192 k-points): 9 s on 4 vCPUs (AMD EPYC)."]}}